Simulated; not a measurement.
{"formula": "Sr2CuTe2F2", "space_group": "P-4m2", "property": "plasma frequency and Fermi velocity", "method": {"name": "r²SCAN", "program": "The DFT code and BoltzTraP2 26.3.1", "known_error": "In our tests on 28 metals, its plasma frequencies missed the measured ones by 13% in the median and were mostly too high, most of all in the magnets Fe and FeSn, at 1.7 and 2.6 times the measured."}, "notes": ["BoltzTraP2 interpolated the bands from 312 irreducible k-points. The sums over the Fermi surface are at 300 K, without spin–orbit coupling. The plasma frequency is Drude's, unscreened. All electrons are taken to have one mean free path λ, which isn't calculated. Correlations that make electrons heavier are left out."], "values": {"plasma_frequency_eV": 2.23, "rms_fermi_velocity_1e5_m_per_s": 3.62, "resistivity_times_mean_free_path_1e-16_ohm_m2": 37.6, "lowest_plasma_frequency_eV": 0.23, "highest_plasma_frequency_eV": 2.73, "resistivity_times_mean_free_path_along_best_axis_1e-16_ohm_m2": 25.3, "resistivity_times_mean_free_path_along_worst_axis_1e-16_ohm_m2": null}, "structure": {"cell": {"a": 4.166, "c": 9.352}, "sites": [["Sr", "2g", 0, 0.5, 0.3537], ["Cu", "1a", 0, 0, 0], ["Te", "2g", 0, 0.5, 0.8392], ["F", "1c", 0.5, 0.5, 0.5], ["F", "1d", 0, 0, 0.5]], "relaxed_in": "r²SCAN", "starting_structure": "a calculated one from the Open Quantum Materials Database"}, "ground_state": {"method": "r²SCAN", "program": "dft", "energy_above_hull_meV_per_atom": 55, "magnetic_order": "none"}, "notes_on_the_results": {"notes": ["The plasma frequency is 2.73 eV in the ab plane and 0.23 along c, with a root mean square of 2.23. On their own k-mesh, these sums have 0.34 states per eV and atom at the Fermi level.", "The resistivity times λ is 25.3 × 10⁻¹⁶ Ω m² in the ab plane and 1500 along c, with a harmonic mean of 37.6. A product of over 999 isn't given as a value, since it is only rough, and the k-mesh's noise can make it far too low."]}, "run_times": {"this_property": ["r²SCAN single point with band energies, 2 runs (7 atoms, 294 k-points): 18 s (bands at 56 k-points) and 18 s (bands at 126 k-points) on 4 vCPUs (AMD EPYC).", "r²SCAN single point with band energies, 3 runs (7 atoms, 294 k-points): from 13 s (bands at 312 k-points) to 15 s (bands at 320 k-points) on 16 vCPUs (AMD EPYC), summing to 41 s.", "BoltzTraP2, band interpolation and Boltzmann transport, 3 runs (7 atoms, 3 bands): from 3 s (56 irreducible k-points) to 3 s (312 irreducible k-points) on 4 vCPUs (AMD EPYC), summing to 9 s.", "Together these used 14 vCPU-minutes."]}}